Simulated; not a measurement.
{"formula": "KTaO3", "space_group": "Pm-3m", "property": "relaxed structure and ground state", "method": {"name": "PBE", "program": "VASP 6.6.1", "in_general": "The crystal is relaxed with density functional theory in VASP, a plane-wave PAW code, using PBE, a GGA functional, with spin. DFT starts from a learned potential's guess (PET-MAD or PET-OMat) where that lies near the starting structure, and from the starting structure too where the guess goes far. A few collinear magnetic orders are tried wherever a moment survives, and the relaxation keeps the starting symmetry unless such an order lowers it. All this is at 0 K, for perfectly ordered crystals, without zero-point energy, spin–orbit coupling, a Hubbard U or long-range dispersion forces. VASP gives the energies, forces and stresses, and our own optimiser moves the atoms and the cell, with the stress corrected for the finite cutoff."}, "structure": {"cell": {"a": 4.025}, "sites": [["K", "1a", 0, 0, 0], ["Ta", "1b", 0.5, 0.5, 0.5], ["O", "3c", 0, 0.5, 0.5]], "relaxed_in": "PBE", "starting_structure": "a measured one from the Crystallography Open Database", "before_relaxation": {"space_group": "Pm-3m", "cell": {"a": 3.988}, "sites": [["K", "1a", 0, 0, 0], ["Ta", "1b", 0.5, 0.5, 0.5], ["O", "3c", 0, 0.5, 0.5]]}}, "values": {"volume_Å3_per_atom": 13.04, "density_g_per_cm3": 6.83, "formation_energy_eV_per_atom": -2.657, "band_gap_eV": 2.15, "least_direct_gap_eV": 2.78, "magnetic_order": "none"}, "measured": ["Measured at 298 K: a = 3.988 Å (Zhurova et al., Acta Crystallographica B, 2000; COD 2102087). The relaxed volume is 2.8% larger."], "notes_on_the_results": {"notes": ["Relaxed KTaO₃: space group Pm-3m, 5 atoms in the primitive cell, 13.04 Å³ per atom, 6.83 g/cm³", "Neighbours: K has 12 O at 2.85 Å [KO₁₂ cuboctahedron]. Ta has 6 O at 2.01 Å [TaO₆ octahedron]. O has 2 Ta at 2.01 Å (180° apart) and 4 K at 2.85 Å. The shortest K–Ta distance is 3.49 Å.", "Formation energy: −2.657 eV per atom, from bcc K (space group Im-3m), bcc Ta (space group Im-3m) and O₂ molecules.", "Magnetism: no moments survive from a start with parallel spins.", "Band gap (PBE): 2.15 eV, indirect, from R to Γ. The least direct gap is 2.78 eV, at Γ."]}, "run_times": {"this_calculation": ["VASP, PBE single point, 2 runs (5 atoms): 13 s (5×5×5 k-mesh, spin-polarised, light settings) and 14 s (500 k-points) on 16 vCPUs.", "The learned potential PET-OMat, finite-difference Hessian to precondition DFT's relaxation (5 atoms): 10 s on 4 vCPUs (AMD EPYC).", "VASP, PBE relaxation (5 atoms, 5×5×5 k-mesh, 2 steps): 15 s on 16 vCPUs (AMD EPYC).", "VASP, PBE single point with band energies (5 atoms, 128 k-points, bands at 49 k-points): 12 s on 16 vCPUs (Intel Xeon).", "Together these used 15 vCPU-minutes."]}}